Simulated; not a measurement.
{"property": "local vibrational modes of a defect", "host": "bulk 2H-MoS₂", "formula": "MoS2", "defect": "C on a site of S paired with a vacancy of S", "symbol": "C_S–v_S", "charge": "0", "space_group_of_the_host": "P6_3/mmc", "series": ["Local modes of C on a site of S paired with another defect, in bulk 2H-MoS₂", "Local modes of C_S–v_S in bulk 2H-MoS₂, by charge", "Local modes of C_S–v_S(0) across hosts"], "method": "Every value is calculated by DFT, and not measured, in the plane-wave PAW program VASP 6.6.1, and is in the meta-GGA r²SCAN unless it's under another method's name. The cell has 72 sites, on the measured lattice (Physical Review B 65, 0921051, 2002), with one mean-value k-point, a cutoff of 500 eV and the PAW files C_GW_new, Mo_sv_GW and S_GW. Each run began with a rough one in PBEsol. The form and spin that it starts from were the lowest at this charge in HSE06, in a search of many sites, shapes and spins in our DFT code, on an earlier build, in which this charge is stable for some Fermi levels. That leaves out states whose carrier spreads into the host's bands. Such a search misses a lower form in about 4% of cases. r²SCAN relaxed that start, and moved the light atom (C#1) by ±0.02 Å along three axes. The other force constants began as the perfect supercell's in r²SCAN, with guessed springs for new bonds. Those that a local mode needs were then calculated, by further moves along it, until at least 95% of it lay along calculated moves. That analysis is by our own code. To compare methods, the screened hybrid HSE06 and the GGAs PBEsol and RPBE were each set to relax the defect in that cell, and to move it there along the highest of those modes, up to three (only the highest of a degenerate set), allowing for a small change in their shape. All keep that one lattice. Each method's own would change its values. There is no dispersion term, spin–orbit coupling, temperature or zero-point expansion of the lattice.", "lab_check": "For modes of heavier atoms, r²SCAN passed a check against 45 measured lines in semiconductors, with none in an oxide. It found no mode for one. Its harmonic values of the rest were 2.0% off on average and 9% at worst, and its changes between defects in one host were 8% off, with the right sign in 269 of the 270 that were over 3%. HSE06 was about 2% off, and PBEsol and RPBE 3 to 4% too low. Over both H and heavier atoms, 45 isotope shifts were 4.6% off. Most of the measured lines were read in abstracts, reviews and tables, and no mode in a gap of the host's bands was among them.", "known_error": "In 95 defects in oxides, nitrides and other crystals with wide gaps, a cell of about twice this size changed local modes by 0.5% on average and 2.6% at most, but for one that relaxed otherwise. A 2×2×2 k-mesh changed those of about 120 defects by 0.2% on average and 3% at most. Harder PAW files at 950 eV changed 115 defects' modes by 0.5% on average and 7% at most. Moving every atom changed three defects' by at most 0.2%. A mode near a band's edge can count as local in one cell and not in another, and one can be missed if it's weakly localised, above all in a gap, or if it lies mostly on a displaced neighbour. Under 1,000 cm⁻¹ HSE06's values, which come from its forces, are now and then rough. ", "definitions": "A local mode here lies outside the perfect crystal's phonon bands (over 1% above their top, or in a gap and 2.5% clear of them), and has at least 30% of its kinetic energy on the light atoms and their neighbours. The defect's other atoms may have modes of their own, which are given apart, and only where they were calculated and lie over 2% above the bands. The point group is that of the atoms within about 3 Å of the defect, to 0.05 Å. Modes that it makes degenerate are given as one, at their mean, since the cell's shape and its k-points can split them, and can lower the point group too. Wavenumbers are harmonic unless they're called anharmonic, and are for each element's commonest isotope. Whether a mode shows in infrared absorption or Raman scattering isn't calculated. A light atom's force constants and own wavenumbers are with every other atom held, along its three principal axes, and aren't lines of a spectrum. Its quartiles are those of the wavenumbers among which its kinetic energy along that axis is shared once all atoms move. Inside the host's bands these are rough, since they rest mostly on the perfect crystal's force constants, and are no sharp lines. A small v is a vacancy.", "structure_in_r²SCAN": {"shape": "One C lies 0.90 Å from a 3-fold site of S, with 3 Mo at 1.96 Å. A 3-fold site of S is empty, 2.20 Å from the C.", "point_group": "C3v", "atoms_Å": {"C#1": "0.000 0.000 0.000", "Mo#2": "1.594 0.922 -0.660", "Mo#3": "-1.595 0.921 -0.660", "Mo#4": "-0.002 -1.843 -0.661"}, "largest_force_left_eV/Å": 0.006}, "electrons_in_r²SCAN": {"net_spin_μB": 0, "least_gap_within_one_spin_at_the_k_point_eV": 0.9, "energies_of_other_net_spins_above_it_unrelaxed_eV": {"2 μB": 0.75}}, "top_of_the_host's_phonon_bands_in_r²SCAN": "476 cm⁻¹, from the force constants of a perfect cell of 120 sites. Those lack the long-range field of the longest longitudinal optical waves, which may lie higher, or in a gap. Without that field a gap among the optical bands can also close, and a mode in it then isn't listed.", "local_modes": [{"r²SCAN_wavenumber_cm⁻¹": 739, "degeneracy": 2, "split_in_this_cell_into_cm⁻¹": [741, 736], "lies": "55% above the host's phonon bands", "shares_of_its_kinetic_energy": {"C#1": 0.93, "Mo#2": 0.02, "Mo#3": 0.02, "Mo#4": 0.02}, "isotopes_in_r²SCAN": [{"change": "¹³C in place of ¹²C at C#1", "wavenumber_cm⁻¹": 712, "shift_cm⁻¹": -26.9}], "by_method_cm⁻¹": {"r²SCAN": 741, "HSE06": 749, "PBEsol": 724, "RPBE": 720}, "methods'_range_as_%_of_their_mean": 3.9}, {"r²SCAN_wavenumber_cm⁻¹": 534, "degeneracy": 1, "lies": "12% above the host's phonon bands", "shares_of_its_kinetic_energy": {"C#1": 0.71, "Mo#2": 0.07, "Mo#3": 0.07, "Mo#4": 0.07}, "moves_for_a_longest_of_1": {"C#1": "0.00 0.00 1.00", "Mo#2": "0.08 0.04 -0.07", "Mo#3": "-0.08 0.04 -0.07", "Mo#4": "0.00 -0.09 -0.07"}, "changes_of_bonds_with_those_moves": {"C#1–Mo#2": 0.44, "C#1–Mo#3": 0.44, "C#1–Mo#4": 0.44}, "direction_of_C#1's_move": "0° from the c axis", "isotopes_in_r²SCAN": [{"change": "¹³C in place of ¹²C at C#1", "wavenumber_cm⁻¹": 519, "shift_cm⁻¹": -14.6}], "by_method_cm⁻¹": {"r²SCAN": 534, "HSE06": 536, "PBEsol": 533, "RPBE": 538}, "methods'_range_as_%_of_their_mean": 1.0}], "light_atoms_in_r²SCAN": [{"atom": "C#1", "neighbours_Å": {"Mo#2": 1.956, "Mo#3": 1.957, "Mo#4": 1.958}, "principal_axes": [{"axis": "-0.98 -0.22 0.00", "force_constant_eV/Å²": 22.6, "own_wavenumber_cm⁻¹": 716, "quartiles_cm⁻¹": [740, 740, 740]}, {"axis": "-0.22 0.98 0.00", "force_constant_eV/Å²": 22.3, "own_wavenumber_cm⁻¹": 711, "quartiles_cm⁻¹": [740, 740, 740]}, {"axis": "0.00 -0.01 1.00", "force_constant_eV/Å²": 10.1, "own_wavenumber_cm⁻¹": 478, "quartiles_cm⁻¹": [460, 530, 530]}]}], "bonds_by_method_Å": {"mean from C#1 to Mo#2, Mo#3 and Mo#4": {"r²SCAN": 1.957, "HSE06": 1.952, "PBEsol": 1.963, "RPBE": 1.967}}, "host_crystal": {"primitive_cell_Å": ["3.1690 0.0000 0.0000", "-1.5845 2.7444 0.0000", "0.0000 0.0000 12.3240"], "supercell_matrices": {"72 sites": [[2, 4, 0], [2, -2, 0], [-1, 0, -1]]}}, "run_times": ["r²SCAN relaxation, force constants and local modes, in VASP, in the small cell (71 atoms): 1,668 s on 16 vCPUs (AMD EPYC).", "HSE06 relaxation and displacements, in VASP, in the small cell (71 atoms): 4,277 s on 32 vCPUs (Intel Xeon).", "PBEsol relaxation and displacements, in VASP, in the small cell (71 atoms): 391 s on 16 vCPUs (AMD EPYC).", "RPBE relaxation and displacements, in VASP, in the small cell (71 atoms): 513 s on 16 vCPUs (AMD EPYC).", "r²SCAN single point at another spin, in VASP, in the small cell (71 atoms): 523 s on 16 vCPUs (Intel Xeon)."]}